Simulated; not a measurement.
{"formula": "Li2O2", "space_group": "Pnma", "property": "effective masses", "method": {"name": "r²SCAN without spin–orbit coupling or phonons, as the bare bands' conductivity masses, averaged over each edge's carriers at 300 K", "program": "The DFT code and BoltzTraP2 26.3.1", "known_error": "In our tests against HSE06 with spin–orbit coupling, r²SCAN's mean masses were 8% off for the electrons of 12 semiconductors and 13% off for the holes of nine, which were mostly too light."}, "notes": ["A carrier's mass is the harmonic mean over directions.", "The distance to the next band is the least at one k-point, among the states within 0.1 eV of the edge.", "Values are capped at 50 mₑ. A heavier mass is only rough, and the interpolation's noise can make it far too light.", "Coordinates of k are in the reciprocal axes of the conventional cell.", "The remaining notes are on the crystal's structure and ground state.", "The gap in r²SCAN is typically 20 to 30% too narrow, by our tests."], "caution": "The crystal's structure or ground state is in some doubt; see the notes after the results.", "values": {"electron_mass_mₑ": 0.82, "electron_masses_by_direction_mₑ": {"along b": 0.28, "along a": 15, "along c": "over 50"}, "electron_density_of_states_mass_mₑ": 7.7, "effective_density_of_conduction_states_at_300_K_per_cm3": 5.4e+20, "conduction_bottom_at": "zone-boundary point k = (0, 0.5, 0)", "distance_to_the_next_conduction_band_eV": 0.0, "hole_mass_mₑ": 2.3, "hole_masses_by_direction_mₑ": {"along b": 1.4, "along a": 3.1, "along c": 3.6}, "hole_density_of_states_mass_mₑ": 3.2, "effective_density_of_valence_states_at_300_K_per_cm3": 1.4e+20, "valence_top_at": "Γ", "distance_to_the_next_valence_band_eV": 0.0}, "structure": {"cell": {"a": 5.306, "b": 3.955, "c": 6.134}, "sites": [["Li", "4c", 0.0693, 0.25, 0.1373], ["Li", "4c", 0.0981, 0.25, 0.6104], ["O", "8d", 0.2489, 0.5588, 0.3765]], "relaxed_in": "r²SCAN", "starting_structure": "a calculated one from the Alexandria database"}, "ground_state": {"method": "r²SCAN", "program": "dft", "energy_above_hull_meV_per_atom": 15, "magnetic_order": "none"}, "notes_on_the_results": {"notes": ["Electrons, whose edge lies at the zone-boundary point k = (0, 0.5, 0): 0.28 mₑ along b, 15.3 along a and 320 along c, with a harmonic mean of 0.82. Their density-of-states mass, with all bands and valleys, is 7.72 mₑ. Two bands meet at the edge.", "The remaining notes are on the crystal's structure and ground state.", "The crystal lies 15 meV per atom above another structure of this formula, one from the Materials Project in space group P6_3/mmc."]}, "run_times": {"this_property": ["r²SCAN single point with band energies, 2 runs (16 atoms, 72 k-points): 7 s (bands at 1 k-point) and 15 s (bands at 81 k-points) on 4 vCPUs (AMD EPYC).", "r²SCAN single point with band energies, 5 runs (16 atoms, 72 k-points): from 6 s (bands at 251 k-points) to 8 s (bands at 320 k-points) on 16 vCPUs (AMD EPYC), summing to 35 s.", "BoltzTraP2, band interpolation and Boltzmann transport (16 atoms, 8 bands, 746 irreducible k-points): 38 s on 4 vCPUs (AMD EPYC).", "Together these used 13 vCPU-minutes."]}}